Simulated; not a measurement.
{"material": "amorphous Hf₀.₇Si₀.₃O₂ on InGaAs₂", "family": "amorphous insulators on silicon, germanium and other cubic channels", "design": {"channel": "InGaAs2", "host": "Hf", "guest": "Si", "share": 0.3, "nitrogen": 0}, "what": "one periodic stack of amorphous Hf₀.₇Si₀.₃O₂ and InGaAs₂(001), with two interfaces", "formula": "Ga24Hf33In24As40O106Si14", "method": "A stack is periodic, with two abrupt interfaces on InGaAs₂(001), and has no native oxide, interlayer, hydrogen or fixed charge. Both of the channel's faces end in Ga and In. The insulator has just enough extra anions to take the electrons of the faces' cut bonds. The channel is an unstrained, ordered cell of eight atoms, and not a random alloy. The insulator was melted and quenched between the faces by the learned potential PET-MAD, with every mass set to 25 u, under restraints that keep the channel whole, its back bonds free of anions, the anions apart and the film unpolarised. Then r²SCAN relaxed it for up to about eight steps at one k-point, with the channel's inner planes held, and lined up the two sides by the potentials at their atoms. The insulator's edges are medians over 6 cells of the glass alone, which PET-MAD quenched and r²SCAN relaxed. They are from PBE0 with 1/ε∞ of exact exchange, in one snapshot of PET-MAD's zero-point and 300 K vibrations. The channel's edges are HSE06's at r²SCAN's lattice, with the valence edge raised as spin–orbit coupling raises r²SCAN's. The code is our DFT code, but for the channel's lattice and spin–orbit shift and the glass's ε∞, which are VASP's.", "check_against_measurements": {"summary": "This method failed its check, against internal photoemission from one group on 12 channels and photoemission from seven groups on silicon. Between channels, a change in the insulator's conduction edge over the channel's valence edge was 0.68 eV off (root mean square), where 0.5 was allowed and predicting no change gives 0.70. A change of insulator was 0.69 eV off for electrons, against 0.64, and 0.87 for holes, against 0.92. Without silica, both were about twice as far off as predicting no change. Against internal photoemission, the conduction edges of insulators other than silica lay 0.5 eV too low on silicon, on average, and 0.5 eV too high on germanium. Barriers for holes were 0.7 eV too high on average, and Al₂O₃'s and HfO₂'s on silicon 0.9 to 2.3 eV too high. Nine of the alloy channels weren't compared, SiGe among them. The channel's gap, which the barrier for electrons subtracts, is unchecked, as are the density, the permittivity and the bonds.", "properties": {}}, "caveats": ["The potential feels no long-range field, and it sets where the ions near the interface end up, and so the interface's dipole. Melting eight pairs again in r²SCAN moved their mean barriers by up to 0.7 eV, and the standard errors leave that out.", "A stack has a gap if r²SCAN gives it over 0.3 eV at its one k-point. The others are averaged in, and the mean is unsound if they are the majority.", "By our own rule, a cell is partly crystallised if its cations' strongest Bragg peak is over half a perfect crystal's. Glassy ones have 0.15 to 0.4 of it, and some lie between.", "The hybrid's gaps of these glasses can miss those of real films by about 2 eV either way. Silica's is 9.9 eV against a measured 8.9 (Afanas'ev and Stesmans, 2000)."], "against_photoemission": "This very pair wasn't compared. In the check's HfO₂ on InGaAs₂, the insulator's conduction edge over the channel's valence edge is within 0.1 eV of one group's measured value, and the barrier for holes is 0.55 eV above what follows from that group's gap of the insulator. This design may miss by another amount.", "this_stack": {"electron_barrier_ev": 3.028, "hole_barrier_ev": 3.352, "r2scan_gap_at_one_k_point_ev": 1.412}, "mean_of_all_stacks": {"electron_barrier_ev": 3.303, "hole_barrier_ev": 3.077, "percent_with_a_gap": 100.0}, "partly_crystallised": false, "strongest_bragg_peak_of_the_cations": 0.253, "mean_atom_of_the_channel_faces": {"bonds_to_insulator_anions": 2.438, "bonds_to_insulator_cations": 0.062, "bonds_along_the_face": 0.125, "share_with_under_four_bonds": 0.0}, "largest_force_left_ev_angstrom": 0.243, "quench_ps": 13.8, "structure_from_learned_potential": {"lattice_angstrom": [[11.782, 0.0, 0.0], [0.0, 11.782, 0.0], [0.0, 0.0, 31.716]], "sites_fractional": [["Ga", 0.9417, 0.9875, 0.4681], ["In", 0.2737, 0.3027, 0.4625], ["Ga", 0.998, 0.5038, 0.4716], ["In", 0.2052, 0.7125, 0.4548], ["Ga", 0.5131, 0.0228, 0.4599], ["In", 0.7851, 0.2765, 0.4568], ["Ga", 0.4889, 0.4917, 0.4715], ["In", 0.7899, 0.7776, 0.4762], ["As", 0.1148, 0.3882, 0.4152], ["As", 0.3834, 0.1409, 0.4188], ["As", 0.104, 0.8809, 0.4176], ["As", 0.388, 0.6233, 0.4214], ["As", 0.6152, 0.3831, 0.4214], ["As", 0.8888, 0.1246, 0.4119], ["As", 0.6192, 0.8666, 0.4235], ["As", 0.8858, 0.6296, 0.4223], ["Ga", 0.0118, 0.2533, 0.3701], ["In", 0.2503, 0.0008, 0.3731], ["Ga", 0.9997, 0.7503, 0.3714], ["In", 0.2554, 0.5038, 0.3703], ["Ga", 0.5039, 0.2529, 0.372], ["In", 0.7425, 0.9925, 0.3722], ["Ga", 0.5036, 0.7511, 0.3737], ["In", 0.7521, 0.5076, 0.3731], ["As", 0.1151, 0.125, 0.325], ["As", 0.385, 0.375, 0.325], ["As", 0.1151, 0.625, 0.325], ["As", 0.385, 0.875, 0.325], ["As", 0.6151, 0.125, 0.325], ["As", 0.885, 0.375, 0.325], ["As", 0.6151, 0.625, 0.325], ["As", 0.885, 0.875, 0.325], ["Ga", 0.0, 0.0, 0.2786], ["In", 0.25, 0.25, 0.2786], ["Ga", 0.0, 0.5, 0.2786], ["In", 0.25, 0.75, 0.2786], ["Ga", 0.5, 0.0, 0.2786], ["In", 0.75, 0.25, 0.2786], ["Ga", 0.5, 0.5, 0.2786], ["In", 0.75, 0.75, 0.2786], ["As", 0.1151, 0.375, 0.2322], ["As", 0.385, 0.125, 0.2322], ["As", 0.1151, 0.875, 0.2322], ["As", 0.385, 0.625, 0.2322], ["As", 0.6151, 0.375, 0.2322], ["As", 0.885, 0.125, 0.2322], ["As", 0.6151, 0.875, 0.2322], ["As", 0.885, 0.625, 0.2322], ["Ga", 0.0, 0.25, 0.1857], ["In", 0.25, 0.0, 0.1857], ["Ga", 0.0, 0.75, 0.1857], ["In", 0.25, 0.5, 0.1857], ["Ga", 0.5, 0.25, 0.1857], ["In", 0.75, 0.0, 0.1857], ["Ga", 0.5, 0.75, 0.1857], ["In", 0.75, 0.5, 0.1857], ["As", 0.1151, 0.125, 0.1393], ["As", 0.385, 0.375, 0.1393], ["As", 0.1151, 0.625, 0.1393], ["As", 0.385, 0.875, 0.1393], ["As", 0.6151, 0.125, 0.1393], ["As", 0.885, 0.375, 0.1393], ["As", 0.6151, 0.625, 0.1393], ["As", 0.885, 0.875, 0.1393], ["Ga", 0.9926, 0.0056, 0.0955], ["In", 0.2487, 0.2527, 0.092], ["Ga", 0.0025, 0.5001, 0.0914], ["In", 0.2471, 0.7487, 0.0916], ["Ga", 0.5068, 0.9973, 0.0951], ["In", 0.7498, 0.2528, 0.0925], ["Ga", 0.5062, 0.4941, 0.0935], ["In", 0.7546, 0.7476, 0.0889], ["As", 0.1251, 0.3856, 0.0436], ["As", 0.3958, 0.1239, 0.0504], ["As", 0.1017, 0.8831, 0.051], ["As", 0.386, 0.6113, 0.0494], ["As", 0.6288, 0.3828, 0.043], ["As", 0.8875, 0.1304, 0.0473], ["As", 0.6357, 0.902, 0.0447], ["As", 0.8903, 0.6172, 0.0406], ["Ga", 0.0065, 0.2528, 0.002], ["In", 0.2534, 0.9943, 0.011], ["Ga", 0.0074, 0.7576, 1.0], ["In", 0.2963, 0.4587, 0.992], ["Ga", 0.5189, 0.2418, 0.004], ["In", 0.7621, 0.055, 0.9847], ["Ga", 0.4821, 0.7845, 0.0221], ["In", 0.7601, 0.4999, 0.985], ["O", 0.5028, 0.7583, 0.5265], ["O", 0.1367, 0.7007, 0.9754], ["O", 0.9437, 0.1167, 0.8523], ["O", 0.3562, 0.7834, 0.7513], ["O", 0.6991, 0.4645, 0.7401], ["Si", 0.8722, 0.346, 0.9208], ["Si", 0.3262, 0.1264, 0.7623], ["O", 0.7234, 0.6939, 0.9605], ["O", 0.5115, 0.3938, 0.6768], ["Hf", 0.6993, 0.8956, 0.7583], ["O", 0.3848, 0.4043, 0.5041], ["O", 0.4847, 0.8244, 0.818], ["O", 0.882, 0.3278, 0.9717], ["Si", 0.2336, 0.9541, 0.9059], ["O", 0.3919, 0.3069, 0.9778], ["O", 0.2843, 0.3234, 0.6266], ["Hf", 0.4664, 0.5076, 0.8949], ["O", 0.9542, 0.589, 0.5219], ["Si", 0.7347, 0.5123, 0.695], ["O", 0.4231, 0.9771, 0.5041], ["O", 0.395, 0.9497, 0.6768], ["O", 0.5201, 0.9713, 0.881], ["O", 0.3187, 0.5565, 0.773], ["O", 0.109, 0.175, 0.9679], ["O", 0.8933, 0.839, 0.9719], ["O", 0.4979, 0.7472, 0.9652], ["O", 0.7706, 0.51, 0.5904], ["Si", 0.7753, 0.1606, 0.7428], ["Hf", 0.9984, 0.2233, 0.5256], ["Hf", 0.0473, 0.4201, 0.7815], ["Si", 0.3841, 0.6476, 0.7442], ["O", 0.7893, 0.9665, 0.4941], ["Hf", 0.8795, 0.6377, 0.5749], ["O", 0.2007, 0.4411, 0.5648], ["O", 0.8543, 0.5834, 0.6915], ["Hf", 0.9252, 0.5758, 0.8685], ["Hf", 0.3566, 0.4103, 0.8037], ["O", 0.5352, 0.9369, 0.7527], ["O", 0.282, 0.0321, 0.9468], ["O", 0.722, 0.6064, 0.8212], ["O", 0.2085, 0.3778, 0.9421], ["O", 0.08, 0.537, 0.8795], ["O", 0.3593, 0.2097, 0.8022], ["O", 0.771, 0.7363, 0.7519], ["O", 0.5847, 0.5566, 0.509], ["Hf", 0.5379, 0.0255, 0.6917], ["O", 0.1448, 0.5648, 0.4867], ["O", 0.3846, 0.898, 0.5969], ["O", 0.0754, 0.6907, 0.6687], ["Si", 0.3113, 0.9392, 0.637], ["O", 0.2871, 0.0057, 0.8642], ["O", 0.8812, 0.1863, 0.7125], ["O", 0.5207, 0.6354, 0.7506], ["O", 0.1109, 0.1743, 0.5831], ["O", 0.2438, 0.0574, 0.623], ["O", 0.0313, 0.7554, 0.5764], ["O", 0.7401, 0.2349, 0.6044], ["O", 0.4782, 0.5318, 0.8319], ["O", 0.2769, 0.8245, 0.9114], ["Hf", 0.6017, 0.5312, 0.7877], ["O", 0.1845, 0.3922, 0.8144], ["O", 0.8188, 0.182, 0.5149], ["O", 0.6489, 0.1667, 0.7187], ["O", 0.019, 0.5422, 0.5976], ["Hf", 0.236, 0.6712, 0.6487], ["Hf", 0.7793, 0.7536, 0.6796], ["O", 0.3551, 0.3537, 0.7312], ["O", 0.7268, 0.8302, 0.8192], ["Hf", 0.5856, 0.1905, 0.5892], ["O", 0.6484, 0.0675, 0.5536], ["Hf", 0.2748, 0.2117, 0.9401], ["Hf", 0.6081, 0.2247, 0.9014], ["O", 0.1794, 0.2235, 0.5114], ["O", 0.9634, 0.3969, 0.654], ["Si", 0.4247, 0.8798, 0.778], ["Hf", 0.0235, 0.5298, 0.6908], ["Hf", 0.258, 0.1276, 0.5553], ["O", 0.089, 0.2142, 0.6549], ["O", 0.2086, 0.7699, 0.5196], ["O", 0.3528, 0.9986, 0.7841], ["O", 0.7355, 0.7084, 0.5349], ["O", 0.3339, 0.4142, 0.8692], ["Hf", 0.3715, 0.3866, 0.5718], ["Hf", 0.5863, 0.5008, 0.6234], ["Si", 0.1003, 0.0871, 0.6294], ["Hf", 0.8804, 0.2537, 0.8298], ["O", 0.9898, 0.3113, 0.8965], ["O", 0.2121, 0.8457, 0.6481], ["Hf", 0.3389, 0.4264, 0.674], ["Si", 0.7965, 0.7119, 0.8031], ["O", 0.5496, 0.3666, 0.5842], ["Hf", 0.1293, 0.6039, 0.5507], ["Hf", 0.4263, 0.0946, 0.8523], ["O", 0.8401, 0.4811, 0.9177], ["Hf", 0.3656, 0.8516, 0.5375], ["O", 0.2025, 0.1379, 0.7424], ["O", 0.1817, 0.2124, 0.888], ["O", 0.9208, 0.6886, 0.8192], ["O", 0.725, 0.8636, 0.9111], ["O", 0.0325, 0.5635, 0.75], ["Hf", 0.0186, 0.115, 0.9082], ["O", 0.0392, 0.9754, 0.599], ["Hf", 0.1061, 0.3672, 0.6145], ["O", 0.9092, 0.8458, 0.6952], ["Si", 0.8149, 0.7832, 0.9357], ["O", 0.8809, 0.0932, 0.9405], ["Si", 0.5936, 0.6666, 0.9453], ["O", 0.9991, 0.2527, 0.7819], ["O", 0.6694, 0.8902, 0.6928], ["O", 0.5834, 0.533, 0.9541], ["O", 0.0827, 0.3672, 0.7206], ["Hf", 0.0713, 0.8906, 0.5404], ["O", 0.5853, 0.1615, 0.8463], ["O", 0.6536, 0.6109, 0.6732], ["O", 0.3493, 0.5703, 0.9386], ["O", 0.5806, 0.6371, 0.5885], ["O", 0.4326, 0.1416, 0.7268], ["O", 0.6207, 0.1691, 0.9652], ["O", 0.2248, 0.9714, 0.5407], ["O", 0.4087, 0.5046, 0.6191], ["O", 0.0981, 0.9676, 0.9081], ["Si", 0.5992, 0.666, 0.5393], ["Hf", 0.8346, 0.3662, 0.6137], ["Si", 0.7222, 0.0786, 0.5112], ["O", 0.6332, 0.121, 0.4749], ["O", 0.0592, 0.0156, 0.6724], ["O", 0.8535, 0.7577, 0.6238], ["O", 0.5268, 0.3737, 0.7824], ["O", 0.3501, 0.6148, 0.6944], ["O", 0.5629, 0.6784, 0.8945], ["Hf", 0.293, 0.7245, 0.9586], ["O", 0.4237, 0.188, 0.904], ["O", 0.5405, 0.1155, 0.6408], ["O", 0.7231, 0.4103, 0.6613], ["Hf", 0.1609, 0.3881, 0.8824], ["O", 0.3376, 0.8362, 0.0055], ["O", 0.8894, 0.7058, 0.9051], ["Hf", 0.0513, 0.1985, 0.7194], ["O", 0.1796, 0.4988, 0.6581], ["O", 0.4035, 0.2125, 0.564], ["Hf", 0.5236, 0.2957, 0.7276], ["O", 0.7661, 0.2384, 0.7845], ["O", 0.9481, 0.3505, 0.4858], ["O", 0.7872, 0.0293, 0.7591], ["O", 0.9201, 0.4297, 0.826], ["Hf", 0.5986, 0.8371, 0.8675], ["O", 0.5658, 0.3795, 0.8952], ["O", 0.2536, 0.6632, 0.5892], ["O", 0.9675, 0.3234, 0.575], ["O", 0.7791, 0.2764, 0.8915], ["O", 0.9624, 0.8404, 0.4944], ["Hf", 0.0177, 0.8525, 0.6486], ["O", 0.0145, 0.0522, 0.5145]]}, "structure_after_r2scan": {"lattice_angstrom": [[11.782, 0.0, 0.0], [0.0, 11.782, 0.0], [0.0, 0.0, 31.716]], "sites_fractional": [["Ga", 0.9244, 0.9876, 0.469], ["In", 0.2591, 0.3016, 0.4641], ["Ga", 0.9744, 0.5003, 0.4722], ["In", 0.1889, 0.6973, 0.4563], ["Ga", 0.5073, 0.0346, 0.4545], ["In", 0.7729, 0.2719, 0.4571], ["Ga", 0.4694, 0.4863, 0.473], ["In", 0.7665, 0.7832, 0.4734], ["As", 0.1042, 0.3887, 0.4158], ["As", 0.3731, 0.1491, 0.4158], ["As", 0.0987, 0.8746, 0.4184], ["As", 0.3778, 0.6211, 0.4225], ["As", 0.6057, 0.3826, 0.4224], ["As", 0.883, 0.1243, 0.4122], ["As", 0.6091, 0.8709, 0.4209], ["As", 0.8747, 0.6326, 0.4226], ["Ga", 0.009, 0.2513, 0.3702], ["In", 0.2451, 0.9954, 0.3739], ["Ga", 0.9972, 0.7488, 0.3714], ["In", 0.251, 0.4996, 0.3706], ["Ga", 0.5025, 0.2544, 0.371], ["In", 0.7417, 0.9919, 0.371], ["Ga", 0.4977, 0.748, 0.3728], ["In", 0.7474, 0.504, 0.3738], ["As", 0.1151, 0.125, 0.325], ["As", 0.385, 0.375, 0.325], ["As", 0.1151, 0.625, 0.325], ["As", 0.385, 0.875, 0.325], ["As", 0.6151, 0.125, 0.325], ["As", 0.885, 0.375, 0.325], ["As", 0.6151, 0.625, 0.325], ["As", 0.885, 0.875, 0.325], ["Ga", 0.0, 0.0, 0.2786], ["In", 0.25, 0.25, 0.2786], ["Ga", 0.0, 0.5, 0.2786], ["In", 0.25, 0.75, 0.2786], ["Ga", 0.5, 0.0, 0.2786], ["In", 0.75, 0.25, 0.2786], ["Ga", 0.5, 0.5, 0.2786], ["In", 0.75, 0.75, 0.2786], ["As", 0.1151, 0.375, 0.2322], ["As", 0.385, 0.125, 0.2322], ["As", 0.1151, 0.875, 0.2322], ["As", 0.385, 0.625, 0.2322], ["As", 0.6151, 0.375, 0.2322], ["As", 0.885, 0.125, 0.2322], ["As", 0.6151, 0.875, 0.2322], ["As", 0.885, 0.625, 0.2322], ["Ga", 0.0, 0.25, 0.1857], ["In", 0.25, 0.0, 0.1857], ["Ga", 0.0, 0.75, 0.1857], ["In", 0.25, 0.5, 0.1857], ["Ga", 0.5, 0.25, 0.1857], ["In", 0.75, 0.0, 0.1857], ["Ga", 0.5, 0.75, 0.1857], ["In", 0.75, 0.5, 0.1857], ["As", 0.1151, 0.125, 0.1393], ["As", 0.385, 0.375, 0.1393], ["As", 0.1151, 0.625, 0.1393], ["As", 0.385, 0.875, 0.1393], ["As", 0.6151, 0.125, 0.1393], ["As", 0.885, 0.375, 0.1393], ["As", 0.6151, 0.625, 0.1393], ["As", 0.885, 0.875, 0.1393], ["Ga", 0.9919, 0.0059, 0.0949], ["In", 0.2478, 0.2525, 0.0922], ["Ga", 0.0021, 0.4986, 0.0921], ["In", 0.247, 0.7482, 0.092], ["Ga", 0.507, 0.9975, 0.0945], ["In", 0.7488, 0.2531, 0.0923], ["Ga", 0.5054, 0.4943, 0.0934], ["In", 0.7548, 0.7471, 0.0893], ["As", 0.1206, 0.3825, 0.0437], ["As", 0.3932, 0.1229, 0.05], ["As", 0.0996, 0.8789, 0.0511], ["As", 0.3815, 0.6079, 0.0492], ["As", 0.6244, 0.3807, 0.0426], ["As", 0.8829, 0.1275, 0.0466], ["As", 0.6353, 0.8986, 0.0437], ["As", 0.8875, 0.612, 0.0418], ["Ga", 0.9998, 0.2517, 0.0017], ["In", 0.2537, 0.9882, 0.012], ["Ga", 0.0097, 0.7461, 0.0016], ["In", 0.2861, 0.4558, 0.9914], ["Ga", 0.5119, 0.241, 0.003], ["In", 0.753, 0.0473, 0.9856], ["Ga", 0.4829, 0.7771, 0.022], ["In", 0.761, 0.4905, 0.9861], ["O", 0.4801, 0.7539, 0.5164], ["O", 0.1414, 0.6852, 0.9797], ["O", 0.9478, 0.1118, 0.8517], ["O", 0.3363, 0.7642, 0.7618], ["O", 0.6679, 0.4504, 0.7361], ["Si", 0.8644, 0.3427, 0.9185], ["Si", 0.3375, 0.116, 0.7643], ["O", 0.7252, 0.6813, 0.9595], ["O", 0.4846, 0.3983, 0.6776], ["Hf", 0.6608, 0.8756, 0.7639], ["O", 0.3614, 0.4061, 0.5076], ["O", 0.523, 0.8314, 0.8071], ["O", 0.8742, 0.3298, 0.9699], ["Si", 0.2199, 0.9459, 0.908], ["O", 0.3866, 0.3064, 0.9759], ["O", 0.2727, 0.3086, 0.6326], ["Hf", 0.4627, 0.4948, 0.8965], ["O", 0.9177, 0.5705, 0.5244], ["Si", 0.7103, 0.5088, 0.6929], ["O", 0.41, 0.9901, 0.4964], ["O", 0.4218, 0.9699, 0.6636], ["O", 0.4933, 0.9342, 0.8821], ["O", 0.3015, 0.5378, 0.779], ["O", 0.098, 0.1717, 0.9672], ["O", 0.9, 0.821, 0.9697], ["O", 0.5003, 0.7351, 0.9655], ["O", 0.7311, 0.5298, 0.5912], ["Si", 0.7696, 0.1439, 0.748], ["Hf", 0.9863, 0.219, 0.5276], ["Hf", 0.0639, 0.4041, 0.7735], ["Si", 0.3624, 0.6298, 0.7492], ["O", 0.7718, 0.9659, 0.4956], ["Hf", 0.8374, 0.6525, 0.5708], ["O", 0.164, 0.4175, 0.5717], ["O", 0.8305, 0.5766, 0.6915], ["Hf", 0.9257, 0.5683, 0.8642], ["Hf", 0.3559, 0.3917, 0.8073], ["O", 0.505, 0.9059, 0.737], ["O", 0.2704, 0.0275, 0.9476], ["O", 0.7244, 0.5924, 0.8192], ["O", 0.1978, 0.372, 0.9424], ["O", 0.0776, 0.5349, 0.8809], ["O", 0.359, 0.1963, 0.8059], ["O", 0.7504, 0.7275, 0.7517], ["O", 0.57, 0.5487, 0.5091], ["Hf", 0.5522, 0.035, 0.6909], ["O", 0.1162, 0.5611, 0.4927], ["O", 0.3938, 0.9131, 0.5845], ["O", 0.0849, 0.69, 0.6577], ["Si", 0.3323, 0.9299, 0.6294], ["O", 0.271, 0.9964, 0.8656], ["O", 0.8878, 0.1335, 0.7228], ["O", 0.5006, 0.6202, 0.7536], ["O", 0.1032, 0.161, 0.5861], ["O", 0.2379, 0.0343, 0.621], ["O", 0.0046, 0.7459, 0.5723], ["O", 0.7231, 0.2763, 0.5901], ["O", 0.4723, 0.5247, 0.8341], ["O", 0.2621, 0.8166, 0.9142], ["Hf", 0.5923, 0.5232, 0.79], ["O", 0.1829, 0.376, 0.8156], ["O", 0.8108, 0.1778, 0.515], ["O", 0.6585, 0.1795, 0.7184], ["O", 0.9542, 0.543, 0.604], ["Hf", 0.249, 0.6478, 0.641], ["Hf", 0.7618, 0.7532, 0.6813], ["O", 0.3576, 0.3398, 0.7379], ["O", 0.7358, 0.8172, 0.8215], ["Hf", 0.5735, 0.2062, 0.5879], ["O", 0.6328, 0.0763, 0.5542], ["Hf", 0.2684, 0.207, 0.9398], ["Hf", 0.6054, 0.2115, 0.9014], ["O", 0.1662, 0.2209, 0.513], ["O", 0.9508, 0.383, 0.6581], ["Si", 0.42, 0.8673, 0.7745], ["Hf", 0.0011, 0.5445, 0.6773], ["Hf", 0.2482, 0.1232, 0.5555], ["O", 0.0724, 0.1731, 0.6583], ["O", 0.1999, 0.7814, 0.5142], ["O", 0.3643, 0.989, 0.7883], ["O", 0.704, 0.7154, 0.5326], ["O", 0.3294, 0.4013, 0.8722], ["Hf", 0.3432, 0.3858, 0.5757], ["Hf", 0.5579, 0.5113, 0.623], ["Si", 0.0961, 0.054, 0.629], ["Hf", 0.8914, 0.2516, 0.8297], ["O", 0.9825, 0.3057, 0.8952], ["O", 0.2735, 0.8133, 0.6439], ["Hf", 0.3091, 0.4101, 0.6832], ["Si", 0.7957, 0.7018, 0.8011], ["O", 0.5165, 0.3797, 0.5863], ["Hf", 0.0847, 0.5717, 0.5562], ["Hf", 0.418, 0.0728, 0.8551], ["O", 0.8361, 0.4769, 0.9124], ["Hf", 0.3543, 0.862, 0.5276], ["O", 0.2138, 0.1091, 0.7438], ["O", 0.1751, 0.207, 0.8884], ["O", 0.9233, 0.6744, 0.8124], ["O", 0.7219, 0.8621, 0.9153], ["O", 0.0343, 0.5353, 0.7362], ["Hf", 0.0102, 0.1082, 0.9098], ["O", 0.0296, 0.9593, 0.5957], ["Hf", 0.092, 0.3259, 0.6241], ["O", 0.9105, 0.8071, 0.6945], ["Si", 0.8151, 0.7725, 0.9345], ["O", 0.8688, 0.0875, 0.9403], ["Si", 0.5947, 0.6555, 0.9444], ["O", 0.0044, 0.2433, 0.7796], ["O", 0.676, 0.8972, 0.6951], ["O", 0.5821, 0.5212, 0.9516], ["O", 0.1268, 0.3244, 0.7189], ["Hf", 0.0614, 0.8811, 0.5361], ["O", 0.5845, 0.1223, 0.8513], ["O", 0.6302, 0.6124, 0.6739], ["O", 0.3465, 0.5636, 0.9387], ["O", 0.5374, 0.6428, 0.585], ["O", 0.4459, 0.1363, 0.7308], ["O", 0.6155, 0.1657, 0.9652], ["O", 0.211, 0.974, 0.5369], ["O", 0.371, 0.5139, 0.6235], ["O", 0.0845, 0.9591, 0.9112], ["Si", 0.5698, 0.6649, 0.5359], ["Hf", 0.8254, 0.3939, 0.6102], ["Si", 0.7089, 0.0804, 0.5122], ["O", 0.6266, 0.1276, 0.4742], ["O", 0.0657, 0.9678, 0.6691], ["O", 0.8241, 0.7646, 0.6223], ["O", 0.528, 0.3623, 0.7864], ["O", 0.3235, 0.5941, 0.701], ["O", 0.5678, 0.6725, 0.8934], ["Hf", 0.2938, 0.7173, 0.9602], ["O", 0.4193, 0.1729, 0.9053], ["O", 0.5618, 0.1415, 0.6432], ["O", 0.7029, 0.4109, 0.6576], ["Hf", 0.1533, 0.3829, 0.8823], ["O", 0.3417, 0.8349, 0.0043], ["O", 0.8755, 0.7017, 0.898], ["Hf", 0.0608, 0.1676, 0.7244], ["O", 0.157, 0.4832, 0.6563], ["O", 0.3894, 0.2152, 0.5659], ["Hf", 0.5314, 0.3034, 0.7274], ["O", 0.7717, 0.231, 0.7874], ["O", 0.9363, 0.3462, 0.4875], ["O", 0.7287, 0.0211, 0.7671], ["O", 0.9394, 0.424, 0.8211], ["Hf", 0.6074, 0.8291, 0.8697], ["O", 0.558, 0.3639, 0.8914], ["O", 0.2181, 0.6436, 0.5814], ["O", 0.9577, 0.3124, 0.5794], ["O", 0.7737, 0.2696, 0.8898], ["O", 0.9417, 0.8371, 0.4928], ["Hf", 0.9949, 0.8284, 0.6416], ["O", 0.0019, 0.0477, 0.515]]}, "definitions": "The barrier for holes is the channel's valence edge less the insulator's, and that for electrons is the insulator's conduction edge less the channel's. By our own rule, the glass's valence edge passes over one filled level for every 20 anions, which in oxides usually puts it 0.2 to 0.7 eV under the highest, and with nitrogen can put it further. Its conduction edge passes over up to as many empty levels that are spread over fewer than ten atoms.", "run_times": ["r²SCAN and HSE06 on the channel's crystal in our DFT code (8 atoms): 279 s on 16 vCPUs (AMD EPYC).", "melt, quench and vibrations of the glass with PET-MAD, 6 runs (102 atoms): 1,969 to 2,621 s each on 4 vCPUs (AMD EPYC).", "r²SCAN relaxation of the glass in our DFT code, 6 runs (102 atoms): 174 to 953 s each on 16 vCPUs (AMD EPYC, Intel Xeon).", "levels of the glass in our DFT code, once with HSE06 and twice with dielectric-dependent PBE0, 6 runs (102 atoms): 341 to 704 s each on 16 vCPUs (AMD EPYC, Intel Xeon).", "melt and quench of the insulator on the channel with PET-MAD, 10 runs (241 atoms): 587 to 2,357 s each on 16 vCPUs (AMD EPYC, Intel Xeon).", "r²SCAN relaxation of the stack in our DFT code, 10 runs (241 atoms): 244 to 782 s each on 16 vCPUs (AMD EPYC, Intel Xeon)."]}